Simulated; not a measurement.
{"formula": "Cu2InSn", "space_group": "Amm2", "property": "electric field gradients and quadrupole couplings", "method": {"name": "r²SCAN", "program": "dft", "known_error": "In our tests on 74 crystals, 83 quadrupole couplings of various elements lay typically 10% from the measured ones, and within 25% four times in five, though small ones can be far off."}, "notes": ["The gradients are for atoms at rest. Vzz is the tensor's principal value of largest size. A coupling is the size of eQVzz/h, for the isotope's tabulated quadrupole moment Q (Stone, IAEA, INDC(NDS)-0833, 2021). A site's number counts its element's sites in the structure's order.", "Spin–orbit coupling is left out, which can move the gradients at and beside In and Sn. In our tests it moved some heavy elements' by next to nothing, and Bi's in Bi₂Se₃ by over half.", "The remaining notes are on the crystal's structure and ground state.", "r²SCAN puts grey tin, the reference for Sn, about 0.1 eV per atom too far below white tin, the metal (against the real difference in Mehl et al., arXiv:2010.07168). So a metal's formation energy can be about 0.1 eV too high for each Sn atom, as our fit to measured intermetallics also finds, with a wide scatter. That changes its energy above the hull only where elemental Sn is a competing phase."], "caution": "Some of these results are doubtful; see the notes after them.", "structure": {"cell": {"a": 4.095, "b": 3.614, "c": 9.61}, "sites": [["Cu", "2a", 0, 0, 0], ["Cu", "2b", 0.5, 0, 0.1512], ["In", "2a", 0, 0, 0.7203], ["Sn", "2b", 0.5, 0, 0.4319]], "relaxed_in": "r²SCAN", "starting_structure": "a calculated one from the Alexandria database"}, "values": {"sites": {"Cu1": {"Vzz_1e21_V_per_m2": 2.92, "asymmetry": 0.09, "Vzz_axis": "along b", "isotope": "63Cu", "quadrupole_coupling_size_MHz": 15.5, "highest_NQR_line_MHz": 7.78}, "Cu2": {"Vzz_1e21_V_per_m2": 3.18, "asymmetry": 0.63, "Vzz_axis": "along b", "isotope": "63Cu", "quadrupole_coupling_size_MHz": 16.9, "highest_NQR_line_MHz": 8.99}, "In": {"Vzz_1e21_V_per_m2": -4.19, "asymmetry": 0.49, "isotope": "115In", "quadrupole_coupling_size_MHz": 78.3, "highest_NQR_line_MHz": 12.8}, "Sn": {"Vzz_1e21_V_per_m2": 5.21, "asymmetry": 0.67}}}, "ground_state": {"method": "r²SCAN", "program": "dft", "energy_above_hull_meV_per_atom": 79, "magnetic_order": "none"}, "notes_on_the_results": {"notes": ["By Löwdin's projections, Cu1's d orbitals hold 9.74 electrons, and dxy + dx²−y² − (dxz + dyz)/2 − dz² is −0.01, with z along the axis of Vzz; Cu2's d orbitals hold 9.75 electrons, and dxy + dx²−y² − (dxz + dyz)/2 − dz² is −0.01, with z along the axis of Vzz. These counts move charge from anions to cations, so they compare only between sites with like neighbours, and to about 0.03 electron. A positive imbalance makes Vzz more positive, but uneven p orbitals, which aren't counted, often outweigh it.", "At In and Sn, a coarser mesh of k-points may change the gradient by up to a quarter, or by 0.04 × 10²¹ V/m² where it is small.", "The remaining notes are on the crystal's structure and ground state.", "Another structure of this formula, one from Alexandria in space group Pmmn, lies 51 meV per atom below the crystal."]}, "run_times": {"this_property": ["r²SCAN single point with electric field gradients, 2 runs (4 atoms): 31 s (5,832 k-points) and 45 s (14,196 k-points) on 16 vCPUs (Intel Xeon).", "r²SCAN single point (4 atoms, 2,940 k-points): 37 s on 4 vCPUs (AMD EPYC).", "Together these used 23 vCPU-minutes."]}}